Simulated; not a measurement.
{"material": "amorphous Si₀.₉Y₀.₁O₁.₉₅ on GaN", "family": "amorphous insulators on GaN and silicon carbide", "design": {"channel": "GaN", "host": "Si", "guest": "Y", "share": 0.1, "nitrogen": 0}, "what": "one periodic stack of amorphous Si₀.₉Y₀.₁O₁.₉₅ and GaN(0001), with two interfaces", "formula": "Ga120Y4H18N120O87Si36", "method": "Quenched from the melt with the learned potential PET-MAD, and partly relaxed in r²SCAN with the channel's inner planes held. The barriers use this stack's line-up, HSE06 edges for the channel, and dielectric-dependent PBE0 edges for the vibrating glass. The channel is two mirrored halves, whose backs are capped with hydrogen and face each other across a gap.", "check_against_measurements": {"summary": "Barriers for holes were compared with 18 photoemission values from three groups, mostly of simple oxides on GaN. A change of insulator within one group's values was 0.63 eV off, against 1.03 eV for predicting no change, but among the metal oxides alone it was hardly better than predicting no change. Barriers for electrons failed the same check (1.6 eV off, no better than no change), and oxynitrides, the interface's own dipole and the other properties are unchecked.", "properties": {"barrier for holes": {"bar": "missed, with an error in a change of 0.63 eV, where 0.5 was allowed and predicting no change gives 1.03", "least_change_taken_as_resolved": "0.65 eV"}}, "failed": {"barrier for electrons": "an error in a change of 1.63 eV, against a bar of 0.50 and 1.60 for predicting no change"}}, "known_limit": "Against 12 measured cases on GaN and SiC, ten of this method's conduction edges were within about 0.8 eV, as often high as low. MgO's was about 3 eV too low, and that of an oxide of Al and Ti 1.5 eV too high. So a change in the barrier for electrons between insulators was no better than predicting none.", "caveats": ["By our own rule, a cell is partly crystallised if its cations' strongest Bragg peak is over half a perfect crystal's. Glassy ones have 0.15 to 0.4 of it, and some lie between.", "The hybrid's gaps of these glasses can miss those of real films by about 2 eV either way. Silica's is 9.9 eV against a measured 8.9 (Afanas'ev and Stesmans, 2000), and MgO's barriers on GaN are 2.3 eV for holes and 0.1 for electrons, against a measured 1.2 and 2.8 (Supardan and colleagues, 2019)."], "against_photoemission": "This very pair wasn't compared. In the check's SiO₂ on GaN, the barrier for holes is within 0.1 eV of the median of 2 series of measurements (whose values span 1.2 eV). This design may miss by another amount.", "quench_ps": 13.8, "partly_crystallised": false, "strongest_bragg_peak_of_the_cations": 0.181, "barriers_ev": {"electrons": 4.061, "holes": 1.639}, "r2scan_gap_at_one_k_point_ev": 1.659, "largest_force_left_ev_angstrom": 0.09, "structure_from_learned_potential": {"lattice_angstrom": [[9.567, 5.524, 0.0], [-9.567, 5.524, 0.0], [0.0, 0.0, 47.595]], "sites_fractional": [["Ga", 0.0056, 0.4991, 0.5903], ["Ga", 0.1682, 0.8346, 0.5901], ["Ga", 0.994, 0.9939, 0.5885], ["Ga", 0.1608, 0.3261, 0.5919], ["Ga", 0.3359, 0.6713, 0.5921], ["Ga", 0.3249, 0.1596, 0.5896], ["Ga", 0.4999, 0.5028, 0.5882], ["Ga", 0.6642, 0.8318, 0.5872], ["Ga", 0.4978, 0.998, 0.5855], ["Ga", 0.6669, 0.3334, 0.5827], ["Ga", 0.8347, 0.668, 0.5907], ["Ga", 0.831, 0.1598, 0.5896], ["N", 0.1685, 0.6675, 0.577], ["N", 0.3322, 0.0007, 0.5746], ["N", 0.1607, 0.165, 0.5761], ["N", 0.3261, 0.4964, 0.5782], ["N", 0.4983, 0.8292, 0.5741], ["N", 0.4964, 0.3306, 0.577], ["N", 0.6696, 0.6673, 0.5755], ["N", 0.8291, 0.9969, 0.574], ["N", 0.6695, 0.1684, 0.5752], ["N", 0.8371, 0.4995, 0.5766], ["N", 0.0001, 0.8299, 0.5759], ["N", 0.9981, 0.3288, 0.5769], ["Ga", 0.168, 0.6676, 0.5358], ["Ga", 0.3322, 0.9997, 0.5343], ["Ga", 0.1651, 0.1668, 0.5351], ["Ga", 0.3309, 0.4998, 0.536], ["Ga", 0.4995, 0.8315, 0.5341], ["Ga", 0.4977, 0.3326, 0.5344], ["Ga", 0.6681, 0.6676, 0.5347], ["Ga", 0.8329, 0.9996, 0.5341], ["Ga", 0.6679, 0.1657, 0.5338], ["Ga", 0.8362, 0.5021, 0.5346], ["Ga", 0.0003, 0.8329, 0.5352], ["Ga", 0.0001, 0.3325, 0.5356], ["N", 0.0, 0.5, 0.5215], ["N", 0.1667, 0.8333, 0.5215], ["N", 0.0, 0.0, 0.5215], ["N", 0.1667, 0.3333, 0.5215], ["N", 0.3333, 0.6667, 0.5215], ["N", 0.3333, 0.1667, 0.5215], ["N", 0.5, 0.5, 0.5215], ["N", 0.6667, 0.8333, 0.5215], ["N", 0.5, 0.0, 0.5215], ["N", 0.6667, 0.3333, 0.5215], ["N", 0.8333, 0.6667, 0.5215], ["N", 0.8333, 0.1667, 0.5215], ["Ga", 0.0, 0.5, 0.4804], ["Ga", 0.1667, 0.8333, 0.4804], ["Ga", 0.0, 0.0, 0.4804], ["Ga", 0.1667, 0.3333, 0.4804], ["Ga", 0.3333, 0.6667, 0.4804], ["Ga", 0.3333, 0.1667, 0.4804], ["Ga", 0.5, 0.5, 0.4804], ["Ga", 0.6667, 0.8333, 0.4804], ["Ga", 0.5, 0.0, 0.4804], ["Ga", 0.6667, 0.3333, 0.4804], ["Ga", 0.8333, 0.6667, 0.4804], ["Ga", 0.8333, 0.1667, 0.4804], ["N", 0.1667, 0.6667, 0.4669], ["N", 0.3333, 1.0, 0.4669], ["N", 0.1667, 0.1667, 0.4669], ["N", 0.3333, 0.5, 0.4669], ["N", 0.5, 0.8333, 0.4669], ["N", 0.5, 0.3333, 0.4669], ["N", 0.6667, 0.6667, 0.4669], ["N", 0.8333, 1.0, 0.4669], ["N", 0.6667, 0.1667, 0.4669], ["N", 0.8333, 0.5, 0.4669], ["N", 0.0, 0.8333, 0.4669], ["N", 1.0, 0.3333, 0.4669], ["Ga", 0.1667, 0.6667, 0.4258], ["Ga", 0.3333, 1.0, 0.4258], ["Ga", 0.1667, 0.1667, 0.4258], ["Ga", 0.3333, 0.5, 0.4258], ["Ga", 0.5, 0.8333, 0.4258], ["Ga", 0.5, 0.3333, 0.4258], ["Ga", 0.6667, 0.6667, 0.4258], ["Ga", 0.8333, 1.0, 0.4258], ["Ga", 0.6667, 0.1667, 0.4258], ["Ga", 0.8333, 0.5, 0.4258], ["Ga", 0.0, 0.8333, 0.4258], ["Ga", 1.0, 0.3333, 0.4258], ["N", 0.0, 0.5, 0.4124], ["N", 0.1667, 0.8333, 0.4124], ["N", 0.0, 0.0, 0.4124], ["N", 0.1667, 0.3333, 0.4124], ["N", 0.3333, 0.6667, 0.4124], ["N", 0.3333, 0.1667, 0.4124], ["N", 0.5, 0.5, 0.4124], ["N", 0.6667, 0.8333, 0.4124], ["N", 0.5, 0.0, 0.4124], ["N", 0.6667, 0.3333, 0.4124], ["N", 0.8333, 0.6667, 0.4124], ["N", 0.8333, 0.1667, 0.4124], ["Ga", 0.0, 0.5, 0.3712], ["Ga", 0.1667, 0.8333, 0.3712], ["Ga", 0.0, 0.0, 0.3712], ["Ga", 0.1667, 0.3333, 0.3712], ["Ga", 0.3333, 0.6667, 0.3712], ["Ga", 0.3333, 0.1667, 0.3712], ["Ga", 0.5, 0.5, 0.3712], ["Ga", 0.6667, 0.8333, 0.3712], ["Ga", 0.5, 0.0, 0.3712], ["Ga", 0.6667, 0.3333, 0.3712], ["Ga", 0.8333, 0.6667, 0.3712], ["Ga", 0.8333, 0.1667, 0.3712], ["N", 0.1667, 0.6667, 0.3578], ["N", 0.3333, 1.0, 0.3578], ["N", 0.1667, 0.1667, 0.3578], ["N", 0.3333, 0.5, 0.3578], ["N", 0.5, 0.8333, 0.3578], ["N", 0.5, 0.3333, 0.3578], ["N", 0.6667, 0.6667, 0.3578], ["N", 0.8333, 1.0, 0.3578], ["N", 0.6667, 0.1667, 0.3578], ["N", 0.8333, 0.5, 0.3578], ["N", 0.0, 0.8333, 0.3578], ["N", 1.0, 0.3333, 0.3578], ["H", 0.3333, 1.0, 0.3364], ["H", 0.1667, 0.1667, 0.3364], ["H", 0.3333, 0.5, 0.3364], ["H", 0.5, 0.8333, 0.3364], ["H", 0.6667, 0.6667, 0.3364], ["H", 0.6667, 0.1667, 0.3364], ["H", 0.8333, 0.5, 0.3364], ["H", 0.0, 0.8333, 0.3364], ["H", 1.0, 0.3333, 0.3364], ["Ga", 0.0055, 0.5029, 0.0012], ["Ga", 0.1677, 0.8366, 0.9989], ["Ga", 0.0027, 0.008, 0.0021], ["Ga", 0.1676, 0.3408, 0.0036], ["Ga", 0.3432, 0.6729, 0.9998], ["Ga", 0.3343, 0.1724, 0.0003], ["Ga", 0.5056, 0.5029, 0.0004], ["Ga", 0.6694, 0.8402, 0.0005], ["Ga", 0.4997, 0.0055, 0.9973], ["Ga", 0.6702, 0.3374, 0.9974], ["Ga", 0.838, 0.6707, 0.0008], ["Ga", 0.8297, 0.1688, 0.0008], ["N", 0.1742, 0.672, 0.0128], ["N", 0.3296, 0.0038, 0.0129], ["N", 0.1693, 0.1742, 0.0152], ["N", 0.3388, 0.5024, 0.014], ["N", 0.5036, 0.8412, 0.0137], ["N", 0.5044, 0.3373, 0.0127], ["N", 0.6706, 0.6698, 0.0134], ["N", 0.8342, 0.004, 0.0139], ["N", 0.6641, 0.1723, 0.0133], ["N", 0.8374, 0.5036, 0.0128], ["N", 0.0003, 0.838, 0.0133], ["N", 0.9989, 0.3336, 0.0147], ["Ga", 0.1684, 0.668, 0.0541], ["Ga", 0.3332, 0.0003, 0.0538], ["Ga", 0.1676, 0.1675, 0.0555], ["Ga", 0.3346, 0.5008, 0.055], ["Ga", 0.5004, 0.8352, 0.0542], ["Ga", 0.501, 0.3336, 0.0541], ["Ga", 0.6673, 0.6673, 0.0546], ["Ga", 0.8331, 0.0005, 0.0548], ["Ga", 0.6651, 0.1671, 0.054], ["Ga", 0.8331, 0.4995, 0.0542], ["Ga", 0.0005, 0.8338, 0.0546], ["Ga", 0.9991, 0.3327, 0.0553], ["N", 0.0, 0.5, 0.068], ["N", 0.1667, 0.8333, 0.068], ["N", 0.0, 0.0, 0.068], ["N", 0.1667, 0.3333, 0.068], ["N", 0.3333, 0.6667, 0.068], ["N", 0.3333, 0.1667, 0.068], ["N", 0.5, 0.5, 0.068], ["N", 0.6667, 0.8333, 0.068], ["N", 0.5, 0.0, 0.068], ["N", 0.6667, 0.3333, 0.068], ["N", 0.8333, 0.6667, 0.068], ["N", 0.8333, 0.1667, 0.068], ["Ga", 0.0, 0.5, 0.1091], ["Ga", 0.1667, 0.8333, 0.1091], ["Ga", 0.0, 0.0, 0.1091], ["Ga", 0.1667, 0.3333, 0.1091], ["Ga", 0.3333, 0.6667, 0.1091], ["Ga", 0.3333, 0.1667, 0.1091], ["Ga", 0.5, 0.5, 0.1091], ["Ga", 0.6667, 0.8333, 0.1091], ["Ga", 0.5, 0.0, 0.1091], ["Ga", 0.6667, 0.3333, 0.1091], ["Ga", 0.8333, 0.6667, 0.1091], ["Ga", 0.8333, 0.1667, 0.1091], ["N", 0.1667, 0.6667, 0.1226], ["N", 0.3333, 1.0, 0.1226], ["N", 0.1667, 0.1667, 0.1226], ["N", 0.3333, 0.5, 0.1226], ["N", 0.5, 0.8333, 0.1226], ["N", 0.5, 0.3333, 0.1226], ["N", 0.6667, 0.6667, 0.1226], ["N", 0.8333, 1.0, 0.1226], ["N", 0.6667, 0.1667, 0.1226], ["N", 0.8333, 0.5, 0.1226], ["N", 0.0, 0.8333, 0.1226], ["N", 1.0, 0.3333, 0.1226], ["Ga", 0.1667, 0.6667, 0.1637], ["Ga", 0.3333, 1.0, 0.1637], ["Ga", 0.1667, 0.1667, 0.1637], ["Ga", 0.3333, 0.5, 0.1637], ["Ga", 0.5, 0.8333, 0.1637], ["Ga", 0.5, 0.3333, 0.1637], ["Ga", 0.6667, 0.6667, 0.1637], ["Ga", 0.8333, 1.0, 0.1637], ["Ga", 0.6667, 0.1667, 0.1637], ["Ga", 0.8333, 0.5, 0.1637], ["Ga", 0.0, 0.8333, 0.1637], ["Ga", 1.0, 0.3333, 0.1637], ["N", 0.0, 0.5, 0.1772], ["N", 0.1667, 0.8333, 0.1772], ["N", 0.0, 0.0, 0.1772], ["N", 0.1667, 0.3333, 0.1772], ["N", 0.3333, 0.6667, 0.1772], ["N", 0.3333, 0.1667, 0.1772], ["N", 0.5, 0.5, 0.1772], ["N", 0.6667, 0.8333, 0.1772], ["N", 0.5, 0.0, 0.1772], ["N", 0.6667, 0.3333, 0.1772], ["N", 0.8333, 0.6667, 0.1772], ["N", 0.8333, 0.1667, 0.1772], ["Ga", 0.0, 0.5, 0.2183], ["Ga", 0.1667, 0.8333, 0.2183], ["Ga", 0.0, 0.0, 0.2183], ["Ga", 0.1667, 0.3333, 0.2183], ["Ga", 0.3333, 0.6667, 0.2183], ["Ga", 0.3333, 0.1667, 0.2183], ["Ga", 0.5, 0.5, 0.2183], ["Ga", 0.6667, 0.8333, 0.2183], ["Ga", 0.5, 0.0, 0.2183], ["Ga", 0.6667, 0.3333, 0.2183], ["Ga", 0.8333, 0.6667, 0.2183], ["Ga", 0.8333, 0.1667, 0.2183], ["N", 0.1667, 0.6667, 0.2317], ["N", 0.3333, 1.0, 0.2317], ["N", 0.1667, 0.1667, 0.2317], ["N", 0.3333, 0.5, 0.2317], ["N", 0.5, 0.8333, 0.2317], ["N", 0.5, 0.3333, 0.2317], ["N", 0.6667, 0.6667, 0.2317], ["N", 0.8333, 1.0, 0.2317], ["N", 0.6667, 0.1667, 0.2317], ["N", 0.8333, 0.5, 0.2317], ["N", 0.0, 0.8333, 0.2317], ["N", 1.0, 0.3333, 0.2317], ["H", 0.3333, 1.0, 0.2532], ["H", 0.1667, 0.1667, 0.2532], ["H", 0.3333, 0.5, 0.2532], ["H", 0.5, 0.8333, 0.2532], ["H", 0.6667, 0.6667, 0.2532], ["H", 0.6667, 0.1667, 0.2532], ["H", 0.8333, 0.5, 0.2532], ["H", 0.0, 0.8333, 0.2532], ["H", 1.0, 0.3333, 0.2532], ["Y", 0.7199, 0.5485, 0.779], ["O", 0.1307, 0.9731, 0.6708], ["O", 0.0291, 0.7517, 0.7452], ["O", 0.8271, 0.9183, 0.8353], ["O", 0.0248, 0.4868, 0.9641], ["O", 0.1575, 0.5924, 0.7266], ["Y", 0.5684, 0.3751, 0.722], ["Si", 0.5128, 0.8684, 0.6392], ["O", 0.3525, 0.4131, 0.9046], ["Si", 0.2411, 0.5823, 0.8513], ["Si", 0.3765, 0.027, 0.7323], ["O", 0.3077, 0.6898, 0.8251], ["O", 0.5933, 0.2587, 0.8117], ["O", 0.154, 0.2006, 0.6901], ["O", 0.3732, 0.1798, 0.9025], ["O", 0.8615, 0.7405, 0.6791], ["O", 0.7003, 0.7849, 0.7142], ["Si", 0.8398, 0.859, 0.6953], ["Si", 0.7096, 0.3272, 0.8371], ["O", 0.7975, 0.1709, 0.964], ["Si", 0.1696, 0.1973, 0.9532], ["O", 0.8534, 0.4417, 0.7687], ["Si", 0.6507, 0.0903, 0.8787], ["Si", 0.8736, 0.7997, 0.834], ["Si", 0.1348, 0.0492, 0.6999], ["O", 0.3838, 0.7211, 0.6293], ["O", 0.5661, 0.5482, 0.958], ["Y", 0.9436, 0.5487, 0.727], ["O", 0.2201, 0.2336, 0.8645], ["O", 0.1818, 0.5453, 0.9198], ["O", 0.9307, 0.9451, 0.6243], ["Si", 0.2865, 0.2506, 0.8951], ["O", 0.2618, 0.8136, 0.9077], ["O", 0.9231, 0.3092, 0.6698], ["O", 0.8419, 0.7031, 0.8632], ["Si", 0.5231, 0.0726, 0.6762], ["O", 0.1878, 0.4507, 0.6739], ["Si", 0.9732, 0.0034, 0.9149], ["O", 0.3802, 0.3705, 0.6646], ["O", 0.183, 0.4243, 0.8391], ["O", 0.9648, 0.6656, 0.7965], ["O", 0.0909, 0.9539, 0.7801], ["O", 0.6412, 0.4953, 0.6688], ["O", 0.4688, 0.0043, 0.9611], ["O", 0.6944, 0.1457, 0.912], ["O", 0.1052, 0.533, 0.7927], ["O", 0.9621, 0.9942, 0.8815], ["Si", 0.5367, 0.6658, 0.7076], ["Si", 0.4624, 0.2064, 0.7889], ["Si", 0.7087, 0.5622, 0.8758], ["O", 0.3165, 0.2201, 0.9634], ["O", 0.2714, 0.132, 0.626], ["O", 0.5378, 0.9329, 0.6712], ["Si", 0.5159, 0.5206, 0.6571], ["O", 0.0027, 0.6419, 0.9162], ["Si", 0.9505, 0.5086, 0.7957], ["O", 0.5687, 0.5707, 0.8714], ["O", 0.9802, 0.9581, 0.7133], ["O", 0.3685, 0.6213, 0.8723], ["O", 0.9655, 0.3002, 0.9221], ["O", 0.9634, 0.1896, 0.8519], ["O", 0.131, 0.3017, 0.6351], ["O", 0.5191, 0.9985, 0.6225], ["O", 0.0343, 0.0614, 0.9649], ["Si", 0.9984, 0.7471, 0.9394], ["O", 0.3201, 0.8646, 0.7315], ["O", 0.6542, 0.2183, 0.6641], ["Si", 0.6925, 0.5185, 0.9444], ["O", 0.8436, 0.6531, 0.958], ["O", 0.523, 0.543, 0.6245], ["O", 0.665, 0.8202, 0.9624], ["O", 0.1588, 0.3414, 0.9598], ["Si", 0.2509, 0.6851, 0.7938], ["O", 0.527, 0.6818, 0.9163], ["Si", 0.1493, 0.6569, 0.9027], ["O", 0.6601, 0.8643, 0.6282], ["Si", 0.4512, 0.5697, 0.8913], ["O", 0.8627, 0.4256, 0.8231], ["O", 0.7679, 0.6999, 0.8104], ["O", 0.0497, 0.9063, 0.8311], ["Y", 0.4141, 0.0184, 0.9191], ["O", 0.32, 0.1216, 0.8077], ["O", 0.7644, 0.3401, 0.7113], ["Si", 0.0822, 0.4244, 0.9412], ["O", 0.6824, 0.4265, 0.8581], ["O", 0.9801, 0.8693, 0.9247], ["O", 0.5278, 0.6552, 0.6728], ["O", 0.262, 0.0723, 0.7211], ["O", 0.7094, 0.5364, 0.9106], ["O", 0.4426, 0.1002, 0.7624], ["Si", 0.0767, 0.8006, 0.7762], ["O", 0.5072, 0.1045, 0.7096], ["Si", 0.8218, 0.1594, 0.9316], ["Si", 0.1242, 0.259, 0.8418], ["O", 0.8262, 0.6285, 0.6276], ["O", 0.5111, 0.3512, 0.7712], ["O", 0.8734, 0.5075, 0.6711], ["O", 0.4389, 0.7262, 0.7171], ["O", 0.2215, 0.8136, 0.7884], ["O", 0.1275, 0.6017, 0.8698], ["O", 0.7421, 0.5537, 0.7353], ["O", 0.8268, 0.9638, 0.6724], ["Si", 0.8257, 0.9859, 0.6391], ["O", 0.0497, 0.4933, 0.6273], ["O", 0.1382, 0.161, 0.9186], ["O", 0.6685, 0.3799, 0.9595], ["O", 0.3488, 0.6935, 0.768], ["O", 0.8539, 0.0329, 0.9257], ["O", 0.7227, 0.9962, 0.8739], ["Si", 0.0606, 0.3983, 0.6507], ["O", 0.1831, 0.8574, 0.6277], ["O", 0.1215, 0.171, 0.8142], ["O", 0.7213, 0.2146, 0.8558], ["O", 0.8413, 0.1301, 0.6273], ["O", 0.3805, 0.0456, 0.663], ["O", 0.3876, 0.6428, 0.9642], ["Si", 0.3094, 0.7111, 0.7352], ["Si", 0.1475, 0.0387, 0.8097], ["Si", 0.5336, 0.684, 0.9498], ["O", 0.1224, 0.8132, 0.9616], ["Si", 0.2393, 0.9986, 0.6456], ["O", 0.4885, 0.0104, 0.8781], ["Si", 0.8066, 0.6018, 0.6603], ["Si", 0.7976, 0.3364, 0.679], ["O", 0.4863, 0.5117, 0.7187], ["Si", 0.8665, 0.0266, 0.8603], ["Si", 0.22, 0.3243, 0.6675]]}, "structure_after_r2scan": {"lattice_angstrom": [[9.567, 5.524, 0.0], [-9.567, 5.524, 0.0], [0.0, 0.0, 47.595]], "sites_fractional": [["Ga", 0.0061, 0.4983, 0.5905], ["Ga", 0.1686, 0.8333, 0.5904], ["Ga", 0.9947, 0.9931, 0.5889], ["Ga", 0.1612, 0.3254, 0.592], ["Ga", 0.3365, 0.6706, 0.5922], ["Ga", 0.3247, 0.158, 0.59], ["Ga", 0.5002, 0.5019, 0.5885], ["Ga", 0.6648, 0.8311, 0.5876], ["Ga", 0.4985, 0.9974, 0.5859], ["Ga", 0.6673, 0.3329, 0.5833], ["Ga", 0.8351, 0.6668, 0.5911], ["Ga", 0.8318, 0.1589, 0.5899], ["N", 0.1691, 0.6665, 0.577], ["N", 0.3328, 0.9996, 0.5748], ["N", 0.1612, 0.1642, 0.5763], ["N", 0.3269, 0.4961, 0.5782], ["N", 0.4992, 0.8287, 0.5742], ["N", 0.4962, 0.3295, 0.5771], ["N", 0.6702, 0.6668, 0.5757], ["N", 0.8297, 0.9959, 0.5742], ["N", 0.6701, 0.1678, 0.5754], ["N", 0.8377, 0.4989, 0.5767], ["N", 0.0005, 0.8291, 0.5761], ["N", 0.9985, 0.3279, 0.5769], ["Ga", 0.168, 0.6676, 0.5359], ["Ga", 0.3322, 0.9996, 0.5346], ["Ga", 0.1651, 0.1668, 0.5353], ["Ga", 0.3308, 0.4997, 0.5361], ["Ga", 0.4996, 0.8315, 0.5342], ["Ga", 0.4976, 0.3324, 0.5347], ["Ga", 0.6683, 0.6678, 0.5349], ["Ga", 0.8329, 0.9995, 0.5343], ["Ga", 0.668, 0.1657, 0.5341], ["Ga", 0.8363, 0.5021, 0.5349], ["Ga", 0.0004, 0.8328, 0.5354], ["Ga", 0.0002, 0.3324, 0.5357], ["N", 0.0, 0.5, 0.5215], ["N", 0.1667, 0.8333, 0.5215], ["N", 0.0, 0.0, 0.5215], ["N", 0.1667, 0.3333, 0.5215], ["N", 0.3333, 0.6667, 0.5215], ["N", 0.3333, 0.1667, 0.5215], ["N", 0.5, 0.5, 0.5215], ["N", 0.6667, 0.8333, 0.5215], ["N", 0.5, 0.0, 0.5215], ["N", 0.6667, 0.3333, 0.5215], ["N", 0.8333, 0.6667, 0.5215], ["N", 0.8333, 0.1667, 0.5215], ["Ga", 0.0, 0.5, 0.4804], ["Ga", 0.1667, 0.8333, 0.4804], ["Ga", 0.0, 0.0, 0.4804], ["Ga", 0.1667, 0.3333, 0.4804], ["Ga", 0.3333, 0.6667, 0.4804], ["Ga", 0.3333, 0.1667, 0.4804], ["Ga", 0.5, 0.5, 0.4804], ["Ga", 0.6667, 0.8333, 0.4804], ["Ga", 0.5, 0.0, 0.4804], ["Ga", 0.6667, 0.3333, 0.4804], ["Ga", 0.8333, 0.6667, 0.4804], ["Ga", 0.8333, 0.1667, 0.4804], ["N", 0.1667, 0.6667, 0.4669], ["N", 0.3333, 1.0, 0.4669], ["N", 0.1667, 0.1667, 0.4669], ["N", 0.3333, 0.5, 0.4669], ["N", 0.5, 0.8333, 0.4669], ["N", 0.5, 0.3333, 0.4669], ["N", 0.6667, 0.6667, 0.4669], ["N", 0.8333, 1.0, 0.4669], ["N", 0.6667, 0.1667, 0.4669], ["N", 0.8333, 0.5, 0.4669], ["N", 0.0, 0.8333, 0.4669], ["N", 1.0, 0.3333, 0.4669], ["Ga", 0.1667, 0.6667, 0.4258], ["Ga", 0.3333, 1.0, 0.4258], ["Ga", 0.1667, 0.1667, 0.4258], ["Ga", 0.3333, 0.5, 0.4258], ["Ga", 0.5, 0.8333, 0.4258], ["Ga", 0.5, 0.3333, 0.4258], ["Ga", 0.6667, 0.6667, 0.4258], ["Ga", 0.8333, 1.0, 0.4258], ["Ga", 0.6667, 0.1667, 0.4258], ["Ga", 0.8333, 0.5, 0.4258], ["Ga", 0.0, 0.8333, 0.4258], ["Ga", 1.0, 0.3333, 0.4258], ["N", 0.0, 0.5, 0.4124], ["N", 0.1667, 0.8333, 0.4124], ["N", 0.0, 0.0, 0.4124], ["N", 0.1667, 0.3333, 0.4124], ["N", 0.3333, 0.6667, 0.4124], ["N", 0.3333, 0.1667, 0.4124], ["N", 0.5, 0.5, 0.4124], ["N", 0.6667, 0.8333, 0.4124], ["N", 0.5, 0.0, 0.4124], ["N", 0.6667, 0.3333, 0.4124], ["N", 0.8333, 0.6667, 0.4124], ["N", 0.8333, 0.1667, 0.4124], ["Ga", 0.0, 0.5, 0.3712], ["Ga", 0.1667, 0.8333, 0.3712], ["Ga", 0.0, 0.0, 0.3712], ["Ga", 0.1667, 0.3333, 0.3712], ["Ga", 0.3333, 0.6667, 0.3712], ["Ga", 0.3333, 0.1667, 0.3712], ["Ga", 0.5, 0.5, 0.3712], ["Ga", 0.6667, 0.8333, 0.3712], ["Ga", 0.5, 0.0, 0.3712], ["Ga", 0.6667, 0.3333, 0.3712], ["Ga", 0.8333, 0.6667, 0.3712], ["Ga", 0.8333, 0.1667, 0.3712], ["N", 0.1667, 0.6667, 0.3578], ["N", 0.3333, 1.0, 0.3578], ["N", 0.1667, 0.1667, 0.3578], ["N", 0.3333, 0.5, 0.3578], ["N", 0.5, 0.8333, 0.3578], ["N", 0.5, 0.3333, 0.3578], ["N", 0.6667, 0.6667, 0.3578], ["N", 0.8333, 1.0, 0.3578], ["N", 0.6667, 0.1667, 0.3578], ["N", 0.8333, 0.5, 0.3578], ["N", 0.0, 0.8333, 0.3578], ["N", 1.0, 0.3333, 0.3578], ["H", 0.3333, 1.0, 0.3364], ["H", 0.1667, 0.1667, 0.3364], ["H", 0.3333, 0.5, 0.3364], ["H", 0.5, 0.8333, 0.3364], ["H", 0.6667, 0.6667, 0.3364], ["H", 0.6667, 0.1667, 0.3364], ["H", 0.8333, 0.5, 0.3364], ["H", 0.0, 0.8333, 0.3364], ["H", 1.0, 0.3333, 0.3364], ["Ga", 0.0041, 0.5014, 0.001], ["Ga", 0.1669, 0.8352, 0.9988], ["Ga", 0.0016, 0.0065, 0.0022], ["Ga", 0.1665, 0.3393, 0.0034], ["Ga", 0.3425, 0.6721, 0.9995], ["Ga", 0.3335, 0.1712, 0.0002], ["Ga", 0.5044, 0.5015, 0.0004], ["Ga", 0.6682, 0.8387, 0.0004], ["Ga", 0.4982, 0.0042, 0.9972], ["Ga", 0.6694, 0.3366, 0.9975], ["Ga", 0.8372, 0.6699, 0.0007], ["Ga", 0.8283, 0.1671, 0.0008], ["N", 0.1733, 0.6705, 0.0126], ["N", 0.3283, 0.0027, 0.0129], ["N", 0.1687, 0.1734, 0.0152], ["N", 0.3377, 0.5012, 0.0138], ["N", 0.5029, 0.8401, 0.0136], ["N", 0.5034, 0.3362, 0.0128], ["N", 0.6698, 0.6685, 0.0134], ["N", 0.8332, 0.0026, 0.0139], ["N", 0.6633, 0.1715, 0.0133], ["N", 0.8369, 0.5032, 0.0128], ["N", 0.9995, 0.8367, 0.0133], ["N", 0.9979, 0.3321, 0.0146], ["Ga", 0.1684, 0.6679, 0.054], ["Ga", 0.333, 0.0002, 0.0538], ["Ga", 0.1676, 0.1676, 0.0554], ["Ga", 0.3345, 0.5007, 0.0549], ["Ga", 0.5003, 0.8351, 0.0541], ["Ga", 0.5008, 0.3335, 0.0541], ["Ga", 0.6673, 0.6672, 0.0545], ["Ga", 0.8329, 0.0004, 0.0547], ["Ga", 0.6649, 0.1671, 0.0539], ["Ga", 0.8331, 0.4996, 0.0541], ["Ga", 0.0003, 0.8336, 0.0545], ["Ga", 0.999, 0.3326, 0.0552], ["N", 0.0, 0.5, 0.068], ["N", 0.1667, 0.8333, 0.068], ["N", 0.0, 0.0, 0.068], ["N", 0.1667, 0.3333, 0.068], ["N", 0.3333, 0.6667, 0.068], ["N", 0.3333, 0.1667, 0.068], ["N", 0.5, 0.5, 0.068], ["N", 0.6667, 0.8333, 0.068], ["N", 0.5, 0.0, 0.068], ["N", 0.6667, 0.3333, 0.068], ["N", 0.8333, 0.6667, 0.068], ["N", 0.8333, 0.1667, 0.068], ["Ga", 0.0, 0.5, 0.1091], ["Ga", 0.1667, 0.8333, 0.1091], ["Ga", 0.0, 0.0, 0.1091], ["Ga", 0.1667, 0.3333, 0.1091], ["Ga", 0.3333, 0.6667, 0.1091], ["Ga", 0.3333, 0.1667, 0.1091], ["Ga", 0.5, 0.5, 0.1091], ["Ga", 0.6667, 0.8333, 0.1091], ["Ga", 0.5, 0.0, 0.1091], ["Ga", 0.6667, 0.3333, 0.1091], ["Ga", 0.8333, 0.6667, 0.1091], ["Ga", 0.8333, 0.1667, 0.1091], ["N", 0.1667, 0.6667, 0.1226], ["N", 0.3333, 1.0, 0.1226], ["N", 0.1667, 0.1667, 0.1226], ["N", 0.3333, 0.5, 0.1226], ["N", 0.5, 0.8333, 0.1226], ["N", 0.5, 0.3333, 0.1226], ["N", 0.6667, 0.6667, 0.1226], ["N", 0.8333, 1.0, 0.1226], ["N", 0.6667, 0.1667, 0.1226], ["N", 0.8333, 0.5, 0.1226], ["N", 0.0, 0.8333, 0.1226], ["N", 1.0, 0.3333, 0.1226], ["Ga", 0.1667, 0.6667, 0.1637], ["Ga", 0.3333, 1.0, 0.1637], ["Ga", 0.1667, 0.1667, 0.1637], ["Ga", 0.3333, 0.5, 0.1637], ["Ga", 0.5, 0.8333, 0.1637], ["Ga", 0.5, 0.3333, 0.1637], ["Ga", 0.6667, 0.6667, 0.1637], ["Ga", 0.8333, 1.0, 0.1637], ["Ga", 0.6667, 0.1667, 0.1637], ["Ga", 0.8333, 0.5, 0.1637], ["Ga", 0.0, 0.8333, 0.1637], ["Ga", 1.0, 0.3333, 0.1637], ["N", 0.0, 0.5, 0.1772], ["N", 0.1667, 0.8333, 0.1772], ["N", 0.0, 0.0, 0.1772], ["N", 0.1667, 0.3333, 0.1772], ["N", 0.3333, 0.6667, 0.1772], ["N", 0.3333, 0.1667, 0.1772], ["N", 0.5, 0.5, 0.1772], ["N", 0.6667, 0.8333, 0.1772], ["N", 0.5, 0.0, 0.1772], ["N", 0.6667, 0.3333, 0.1772], ["N", 0.8333, 0.6667, 0.1772], ["N", 0.8333, 0.1667, 0.1772], ["Ga", 0.0, 0.5, 0.2183], ["Ga", 0.1667, 0.8333, 0.2183], ["Ga", 0.0, 0.0, 0.2183], ["Ga", 0.1667, 0.3333, 0.2183], ["Ga", 0.3333, 0.6667, 0.2183], ["Ga", 0.3333, 0.1667, 0.2183], ["Ga", 0.5, 0.5, 0.2183], ["Ga", 0.6667, 0.8333, 0.2183], ["Ga", 0.5, 0.0, 0.2183], ["Ga", 0.6667, 0.3333, 0.2183], ["Ga", 0.8333, 0.6667, 0.2183], ["Ga", 0.8333, 0.1667, 0.2183], ["N", 0.1667, 0.6667, 0.2317], ["N", 0.3333, 1.0, 0.2317], ["N", 0.1667, 0.1667, 0.2317], ["N", 0.3333, 0.5, 0.2317], ["N", 0.5, 0.8333, 0.2317], ["N", 0.5, 0.3333, 0.2317], ["N", 0.6667, 0.6667, 0.2317], ["N", 0.8333, 1.0, 0.2317], ["N", 0.6667, 0.1667, 0.2317], ["N", 0.8333, 0.5, 0.2317], ["N", 0.0, 0.8333, 0.2317], ["N", 1.0, 0.3333, 0.2317], ["H", 0.3333, 1.0, 0.2532], ["H", 0.1667, 0.1667, 0.2532], ["H", 0.3333, 0.5, 0.2532], ["H", 0.5, 0.8333, 0.2532], ["H", 0.6667, 0.6667, 0.2532], ["H", 0.6667, 0.1667, 0.2532], ["H", 0.8333, 0.5, 0.2532], ["H", 0.0, 0.8333, 0.2532], ["H", 1.0, 0.3333, 0.2532], ["Y", 0.7184, 0.5406, 0.7812], ["O", 0.1313, 0.9663, 0.6714], ["O", 0.0283, 0.7475, 0.7468], ["O", 0.8278, 0.9186, 0.8346], ["O", 0.0156, 0.4781, 0.964], ["O", 0.1567, 0.5899, 0.7274], ["Y", 0.5682, 0.372, 0.7233], ["Si", 0.5132, 0.8663, 0.6395], ["O", 0.3525, 0.408, 0.9053], ["Si", 0.2407, 0.5808, 0.8516], ["Si", 0.3757, 0.0243, 0.7328], ["O", 0.3117, 0.6903, 0.8259], ["O", 0.5956, 0.2648, 0.8117], ["O", 0.1523, 0.1948, 0.6896], ["O", 0.3661, 0.1713, 0.9023], ["O", 0.8598, 0.7377, 0.6792], ["O", 0.6985, 0.7813, 0.7141], ["Si", 0.8383, 0.8561, 0.6954], ["Si", 0.7106, 0.3259, 0.8376], ["O", 0.7902, 0.1596, 0.9641], ["Si", 0.1658, 0.1933, 0.9531], ["O", 0.8571, 0.4414, 0.77], ["Si", 0.6442, 0.0817, 0.8785], ["Si", 0.8745, 0.8, 0.8346], ["Si", 0.1336, 0.0442, 0.7002], ["O", 0.3842, 0.7194, 0.6293], ["O", 0.5642, 0.5456, 0.9584], ["Y", 0.9432, 0.546, 0.7284], ["O", 0.2162, 0.2316, 0.8648], ["O", 0.1735, 0.5359, 0.9196], ["O", 0.9319, 0.9447, 0.6246], ["Si", 0.2828, 0.2459, 0.8952], ["O", 0.2562, 0.805, 0.9094], ["O", 0.9236, 0.3072, 0.6701], ["O", 0.8402, 0.7062, 0.8644], ["Si", 0.5238, 0.0703, 0.6769], ["O", 0.1881, 0.4471, 0.6741], ["Si", 0.9707, 0.9995, 0.9143], ["O", 0.3797, 0.3665, 0.6644], ["O", 0.1822, 0.4234, 0.8392], ["O", 0.9685, 0.6641, 0.7986], ["O", 0.0914, 0.9515, 0.7812], ["O", 0.6412, 0.4919, 0.6688], ["O", 0.4619, 0.9998, 0.9612], ["O", 0.6869, 0.1346, 0.9121], ["O", 0.1089, 0.5333, 0.794], ["O", 0.9599, 0.993, 0.881], ["Si", 0.5351, 0.6618, 0.7077], ["Si", 0.461, 0.2062, 0.7892], ["Si", 0.7081, 0.5622, 0.8759], ["O", 0.313, 0.2175, 0.9633], ["O", 0.2688, 0.126, 0.6263], ["O", 0.538, 0.9303, 0.6715], ["Si", 0.5156, 0.5169, 0.6574], ["O", 0.9969, 0.6354, 0.9163], ["Si", 0.9538, 0.5074, 0.7971], ["O", 0.5651, 0.5648, 0.871], ["O", 0.9789, 0.9539, 0.7135], ["O", 0.3642, 0.6155, 0.8734], ["O", 0.9571, 0.2912, 0.9223], ["O", 0.9607, 0.1892, 0.8519], ["O", 0.1312, 0.2993, 0.6352], ["O", 0.5204, 0.9967, 0.6228], ["O", 0.0321, 0.057, 0.965], ["Si", 0.9958, 0.7437, 0.9391], ["O", 0.3209, 0.8624, 0.7323], ["O", 0.6554, 0.2159, 0.6648], ["Si", 0.6905, 0.5168, 0.9444], ["O", 0.841, 0.6526, 0.9578], ["O", 0.5238, 0.5405, 0.6248], ["O", 0.6616, 0.8172, 0.9624], ["O", 0.1527, 0.3363, 0.9597], ["Si", 0.2543, 0.6856, 0.7946], ["O", 0.5276, 0.6769, 0.9163], ["Si", 0.1437, 0.6501, 0.9029], ["O", 0.6607, 0.8628, 0.6283], ["Si", 0.4494, 0.564, 0.8915], ["O", 0.8652, 0.4205, 0.8241], ["O", 0.7691, 0.6959, 0.8116], ["O", 0.0506, 0.9066, 0.8322], ["Y", 0.4082, 0.0111, 0.9188], ["O", 0.3208, 0.1221, 0.8085], ["O", 0.7657, 0.3368, 0.7123], ["Si", 0.0735, 0.4161, 0.9411], ["O", 0.6869, 0.4282, 0.8584], ["O", 0.9808, 0.867, 0.9241], ["O", 0.5259, 0.6513, 0.6729], ["O", 0.2606, 0.0686, 0.7215], ["O", 0.7063, 0.5347, 0.9108], ["O", 0.4421, 0.1, 0.7627], ["Si", 0.0775, 0.798, 0.7777], ["O", 0.5062, 0.102, 0.7101], ["Si", 0.8145, 0.1491, 0.9317], ["Si", 0.1217, 0.2581, 0.8419], ["O", 0.8281, 0.6251, 0.6278], ["O", 0.5065, 0.3493, 0.7715], ["O", 0.873, 0.5045, 0.6718], ["O", 0.4375, 0.7218, 0.7175], ["O", 0.2239, 0.8135, 0.7894], ["O", 0.1259, 0.6004, 0.8697], ["O", 0.7398, 0.5494, 0.7373], ["O", 0.8259, 0.9615, 0.6727], ["Si", 0.826, 0.9845, 0.6395], ["O", 0.0502, 0.4906, 0.6275], ["O", 0.1344, 0.1577, 0.9185], ["O", 0.6685, 0.3793, 0.9597], ["O", 0.3502, 0.6924, 0.7686], ["O", 0.8492, 0.0243, 0.9256], ["O", 0.7196, 0.9913, 0.8734], ["Si", 0.061, 0.3958, 0.651], ["O", 0.1851, 0.8533, 0.628], ["O", 0.1203, 0.1695, 0.8145], ["O", 0.7141, 0.2089, 0.8563], ["O", 0.8416, 0.1286, 0.6275], ["O", 0.3826, 0.0444, 0.6631], ["O", 0.3851, 0.6409, 0.9639], ["Si", 0.3091, 0.7082, 0.7359], ["Si", 0.1476, 0.0378, 0.8105], ["Si", 0.5312, 0.6805, 0.9497], ["O", 0.1174, 0.8074, 0.9618], ["Si", 0.2398, 0.9941, 0.646], ["O", 0.4819, 0.9995, 0.8779], ["Si", 0.8066, 0.5986, 0.6607], ["Si", 0.7985, 0.3341, 0.68], ["O", 0.4856, 0.5071, 0.7182], ["Si", 0.8642, 0.0255, 0.8597], ["Si", 0.2196, 0.3202, 0.6675]]}, "definitions": "The barrier for holes is the channel's valence edge less the insulator's, and that for electrons is the insulator's conduction edge less the channel's. By our own rule, the glass's valence edge passes over one filled level for every 20 anions, which in oxides usually puts it 0.2 to 0.7 eV under the highest, and with nitrogen can put it further. Its conduction edge passes over up to as many empty levels that are spread over fewer than ten atoms.", "run_times": ["r²SCAN and HSE06 on the channel's crystal (4 atoms): 11 s on 16 vCPUs (Intel Xeon).", "melt, quench and vibrations of the glass with PET-MAD, 6 runs (115 atoms): 2,351 to 2,452 s each on 4 vCPUs (AMD EPYC).", "r²SCAN relaxation of the glass in the DFT code, 6 runs (115 atoms): 103 to 440 s each on 16 vCPUs (AMD EPYC).", "levels of the glass in the DFT code, once with HSE06 and twice with dielectric-dependent PBE0, 6 runs (115 atoms): 226 to 365 s each on 16 vCPUs (AMD EPYC).", "melt and quench of the insulator on the channel with PET-MAD, 10 runs (295 atoms): 897 to 1,769 s each on 16 vCPUs (AMD EPYC, Intel Xeon).", "r²SCAN relaxation of the stack in the DFT code, 10 runs (385 atoms): 435 to 673 s each on 16 vCPUs (AMD EPYC, Intel Xeon)."]}